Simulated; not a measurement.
{"formula": "RbF", "space_group": "Fm-3m", "property": "the elastic constants, and the bulk, shear and Young's moduli", "method": {"name": "small strains, starting from the crystal as relaxed in optB88-vdW", "program": "VASP 6.6.1", "run_in": "optB88-vdW", "as_run": ["VASP strained the relaxed crystal, in optB88-vdW."], "in_general": "The cell is strained slightly along each independent direction, its atoms are relaxed, and the elastic constants are read from the stresses, in the ground state's own method and magnetic order. The moduli are Hill's means for a dense polycrystal at 0 K. They say how a perfect crystal gives at first, and nothing of when it yields or breaks. Our DFT code, VASP or ABINIT gives the forces and stresses, and our own scripts fit the constants to them. Outside our DFT code they also relax the atoms, and they correct VASP's stress for its cutoff."}, "notes": ["VASP strained the relaxed crystal, in optB88-vdW."], "structure": {"cell": {"a": 5.635}, "sites": [["Rb", "4a", 0, 0, 0], ["F", "4b", 0.5, 0.5, 0.5]], "relaxed_in": "optB88-vdW", "starting_structure": "a measured one from the Crystallography Open Database"}, "values": {"bulk_modulus_in_GPa": 31, "shear_modulus_in_GPa": 15, "Young's_modulus_in_GPa": 39}, "notes_on_the_results": {"notes": ["Elastic constants in GPa (atoms relaxed under strains of about 1%): C₁₁ = 67.9, C₁₂ = 12.0, C₄₄ = 9.7.", "A polycrystal, by Hill's mean: bulk modulus 30.6 GPa, shear modulus 15.1 GPa, Young's modulus 38.8 GPa, Poisson's ratio 0.29."]}, "run_times": {"this_calculation": ["The learned potential PET-OMat, finite-difference Hessian to precondition DFT's relaxation, 2 runs (2 atoms): 1 s each on 4 vCPUs (AMD EPYC).", "VASP, optB88-vdW relaxation in a fixed cell for the elastic constants, 2 runs (2 atoms, 432 k-points, 1 step): 24 to 25 s each on 16 vCPUs (Intel Xeon).", "Together these used 13 vCPU-minutes."]}}